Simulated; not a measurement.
{"formula": "Cs2KAlBi2", "space_group": "Ibam", "property": "spin–orbit splittings at the band edges", "method": {"name": "r²SCAN with spin–orbit coupling", "program": "dft", "known_error": "In our tests on 11 semiconductors with no atom heavier than tellurium, r²SCAN's split-off energies were typically 5% under the measured ones (in Carrier and Wei, arXiv:cond-mat/0403409), while its gaps are usually too narrow, and its spin splittings have had only one test against measurement (Sakano et al., arXiv:1205.3005)."}, "notes": ["The bands, and so the gap, were made self-consistent with spin–orbit coupling, with no atom moved.", "The crystal has an inversion, which with time reversal keeps every level twofold, so no band's spins are split.", "Coordinates of k are in the reciprocal axes of the conventional cell.", "The remaining notes are on the crystal's structure and ground state.", "The ground state's two gaps alone don't show whether spin–orbit coupling has inverted the bands.", "Without spin–orbit coupling, the gap in r²SCAN+rVV10 of a compound of Pb, Bi or Po can be far wider than the real one, as it is in PbTe and Bi₂Te₃.", "With spin–orbit coupling a gap in r²SCAN+rVV10 is usually too narrow, unless the bands are inverted, so it needn't be nearer the real one than the gap without."], "caution": "Some of these results are doubtful; see the notes after them.", "values": {"r²SCAN_gap_without_the_coupling_eV": 0.84, "r²SCAN_gap_with_the_coupling_eV": 0.54, "valence_top_at": "near k = (0, 0.75, 0)", "conduction_bottom_at": "Γ", "valence_spin_splitting_meV": 0, "valence_spin_splitting_coefficient_α_eV_Å": 0, "conduction_spin_splitting_meV": 0, "conduction_spin_splitting_coefficient_α_eV_Å": 0}, "structure": {"cell": {"a": 8.094, "b": 16.752, "c": 7.458}, "sites": [["Cs", "8j", 0.252, 0.3293, 0], ["K", "4a", 0, 0, 0.25], ["Al", "4b", 0.5, 0, 0.25], ["Bi", "8j", 0.1865, 0.5915, 0]], "relaxed_in": "r²SCAN+rVV10", "starting_structure": "a calculated one from the Alexandria database"}, "ground_state": {"method": "r²SCAN+rVV10", "program": "dft", "energy_above_hull_meV_per_atom": 0, "magnetic_order": "none"}, "notes_on_the_results": {"notes": ["In so narrow a gap the coupling may have inverted the bands, which this calculation doesn't check.", "Without the coupling, neither edge is a threefold level that lies clear of the other bands, so no split-off energy is given."]}, "run_times": {"this_property": ["r²SCAN single point, 2 runs (12 atoms): 7 s (16 k-points) and 14 s (75 k-points) on 4 vCPUs (Intel Xeon).", "r²SCAN single point with band energies (12 atoms, 48 k-points, bands at 63 k-points): 7 s on 16 vCPUs (AMD EPYC).", "r²SCAN single point with band energies (12 atoms, 48 k-points, bands at 11 k-points): 17 s on 4 vCPUs (Intel Xeon).", "r²SCAN+SOC single point with band energies (12 atoms, 32 k-points, with a search for the band edges over many further k-points): 42 s on 16 vCPUs (Intel Xeon).", "Together these used 16 vCPU-minutes."]}}